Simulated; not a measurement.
{"fragment": "Ir(cyclo[CH2CH2CHCHCH2CHCHCH])(MeCp)", "formula": "IrC14H18", "abbreviations": {"MeCp": "methylcyclopentadienyl, C6H7"}, "face": "Ir(100)", "about": "Part of a network of reactions for the thermal atomic layer deposition of Ir on itself. The slab was cut from the crystal at rev-vdW-DF2's lattice (a = 3.859 Å), and is 7.7 Å thick, with its lowest 60% of atoms held. In rev-vdW-DF2 its surface energy is 22% above that of the lowest face that was tried, (111). In rev-vdW-DF2's tests of this slab with Cl, CO and an adatom, a finer k-mesh than the energies' moved an energy of adsorption by up to 0.009 eV (0.5%), a wider cell (where the site was the same) by 0.02 eV (0.9%), and more held layers by 0.06 eV (3.3%), where the percentages are of those energies' mean size. This face is as it was cut. A real clean Ir(100) takes on a denser, nearly hexagonal top layer, which many adsorbates undo, and which wasn't calculated.", "method": "Plane-wave PAW DFT. rev-vdW-DF2 made the structures and vibrations, from starts that learned potentials proposed, and r²SCAN+rVV10, optB88-vdW and RPBE are single points on those structures. optB88-vdW is close kin to rev-vdW-DF2, so their agreement shows little, and RPBE has no dispersion, so it binds large fragments too weakly. A star marks what is adsorbed. Each fragment is alone in its cell on a clean face, where a film that grows is crowded and rough. Energies are electronic, with no zero-point energy unless they say so. The slab is Ir125, with its lowest 75 atoms held, in a cell of 1.86 nm² by 27.5 Å, with a dipole correction. Its k-mesh is 2×2 shifted for structures and 3×3 shifted for energies, which are extrapolated from a Gaussian smearing of 0.2 eV. Each energy had a search for lower electronic states. rev-vdW-DF2's also tested for a magnet, and the other methods have spin only where it found one. Free molecules and solids were relaxed in rev-vdW-DF2 too, in cells and meshes of their own, and each method has one cutoff for them and the slab. Atoms count as bonded within 1.22 times the sum of their covalent radii plus 0.1 Å, and hollows of different stacking aren't told apart. Wavenumbers are with the slab held still, so by the reduced mass the stretch of a bond to one of its atoms is too low, by up to about half where that atom is much the lighter.", "search": "The learned potential PET-MAD relaxed 112 starts, which were made by docking it at random sites. It then tried 96 changes to the lowest. Another learned potential relaxed 144 more starts. DFT relaxed 3 of the proposed structures. Its state came from none of those searches' starts, but from a second search or a saddle's descent.", "known_errors": ["Against 9 binding energies of H, O and small molecules on Ru, Rh and Ir, derived from measurements, the mean absolute error was 0.33 eV (29% of the mean size) in rev-vdW-DF2, 0.49 (43%) in r²SCAN+rVV10, 0.33 (29%) in optB88-vdW and 0.29 (25%) in RPBE. In rev-vdW-DF2, all of them were too strong. RPBE's error is mostly that of NH₃ and two alkanes, which it binds too weakly or not at all. In rev-vdW-DF2, 7 differences between them of over 0.2 eV (0.61 on average) were 25% off, and 100% had the right sign. So rev-vdW-DF2 missed our pass mark (0.2 eV and 25%, with differences under 50% off and 85% right in sign). Trends between faces are barely tested. No measured case had a halogen, a precursor or a large ligand, or was on Mo or a compound.", "In all 26 whole reactions that were checked against tabulated enthalpies (of metal halides, carbonyls and RuO₄), all four methods put the way from the gaseous precursor to the film too far uphill, by a mean 1.6 to 1.9 eV a molecule (47% to 57% of the mean size). Their spread doesn't show this error, and how it's shared among the steps is unknown.", "A random 75 early fragments were searched again, about three times as hard and from another seed. In rev-vdW-DF2 that found a state over 0.1 eV lower (3% of a mean formation energy) in 6 of them, by at most 0.8 eV. The larger ones among them had had about 50 to 65 starts on PET-MAD, where later ones have 112."], "first_starts_that_became_something_else_on_PET-MAD": {"Ir(cyclo[CH2CH2CHCHCH2CHCHCH])(cyclo[C(CH3)CHCCHCH])* + H*": 15, "Ir(cyclo[CH2CH2CHCHCH2CHCHCH])(cyclo[C(CH3)CCHCHCH])* + H*": 11, "Ir(cyclo[CH2CH2CHCHCHCHCHCH])(MeCp)* + H*": 4, "Ir(cyclo[CCHCH2CH2CHCHCH2CH])(MeCp)* + H*": 3, "others": 13}, "formation_energy_eV": {"reaction": "Ir(solid) + 14 CH4(g) → Ir(cyclo[CH2CH2CHCHCH2CHCHCH])(MeCp)* + 19 H2(g)", "rev-vdW-DF2": 10.35, "r²SCAN+rVV10": 11.34, "optB88-vdW": 10.52, "RPBE": 15.86, "range": "5.51 eV, 46% of their mean size (0.99 eV without RPBE)", "signs": "agree"}, "in_rev-vdW-DF2": {"bonded": "Ir to 4 Ir; C to 1 Ir (×8)", "bonds_to_the_slab_Å": {"Ir1–Ir(s)": [2.51, 2.52, 2.69, 2.72], "C6–Ir(s)": [2.13], "C7–Ir(s)": [2.2], "C11–Ir(s)": [2.22], "C13–Ir(s)": [2.12], "C15–Ir(s)": [2.5], "C17–Ir(s)": [2.15], "C22–Ir(s)": [2.21], "C24–Ir(s)": [2.16]}, "own_bonds_Å": {"C2–C6": 1.52, "C6–C7": 1.51, "Ir1–C9": 2.04, "C7–C9": 1.5, "C9–C11": 1.5, "C6–C13": 1.51, "C11–C13": 1.5, "C15–C17": 1.44, "C17–C19": 1.52, "C19–C22": 1.52, "C22–C24": 1.44, "C24–C26": 1.51, "C26–C29": 1.53, "Ir1–C32": 2.1, "C15–C32": 1.48, "C29–C32": 1.53}, "bader_charge_e": -0.29, "bader_charges_e": {"Ir1": 0.17, "C2": 0.03, "C6": -0.07, "C7": -0.09, "C9": -0.12, "C11": -0.09, "C13": -0.1, "C15": -0.09, "C17": -0.09, "C19": 0.06, "C22": -0.14, "C24": -0.1, "C26": 0.05, "C29": 0.05, "C32": -0.12}, "work_function_eV": {"clean": 5.81, "with_it": 4.45}, "d_band_centre_of_the_bonded_atoms_when_clean_eV": -2.03, "largest_move_of_a_slab_atom_Å": 0.2, "wavenumbers_cm-1": "76 87 112 117 124 130 147 183 195 210 221 236 258 265 286 300 307 335 352 375 391 403 429 478 501 533 568 599 627 667 691 713 740 752 787 805 816 833 841 856 864 885 893 903 928 933 948 949 972 984 992 996 1008 1023 1049 1070 1115 1156 1167 1170 1173 1196 1197 1215 1238 1241 1273 1286 1287 1299 1319 1338 1340 1363 1368 1385 1401 1402 1419 1426 1433 2621 2769 2776 2829 2877 2878 2894 2901 2905 2926 2950 2973 2981 2984 3023 3024 3026 3039", "poses_and_their_eV_above_it_on_the_structures_mesh": [["Ir to 4 Ir; C to 1 Ir (×8)", 0.0], ["Ir to 4 Ir; C to 1 Ir (×6)", 0.16]], "structure_Å": "Ir1 0.00 0.00 1.76; C2 -4.98 1.46 3.05; H3 -6.00 1.05 2.97; H4 -5.03 2.55 2.93; H5 -4.62 1.24 4.08; C6 -4.05 0.81 2.04; C7 -2.60 1.23 2.16; H8 -2.43 2.19 2.66; C9 -1.84 0.04 2.65; H10 -1.52 0.05 3.71; C11 -2.63 -1.15 2.19; H12 -2.47 -2.11 2.69; C13 -4.04 -0.70 2.01; H14 -4.81 -1.20 2.62; C15 2.68 -1.36 2.31; H16 2.31 -2.39 2.31; C17 4.11 -1.29 2.23; H18 4.58 -2.26 2.44; C19 5.00 -0.15 2.70; H20 4.90 -0.02 3.80; H21 6.03 -0.51 2.53; C22 4.90 1.20 2.02; H23 5.90 1.73 2.01; C24 3.82 2.14 2.17; H25 4.16 3.20 2.11; C26 2.64 2.07 3.12; H27 2.89 2.76 3.95; H28 1.77 2.53 2.61; C29 2.20 0.75 3.77; H30 1.37 1.02 4.44; H31 3.00 0.38 4.44; C32 1.71 -0.41 2.90; H33 1.06 -1.06 3.54; Ir(s) -1.69 -1.39 0.19; Ir(s) -1.69 1.42 0.17; Ir(s) 1.09 -1.46 0.02; Ir(s) 1.08 1.45 0.02; Ir(s) -4.39 1.37 0.02; Ir(s) -4.39 -1.34 0.01; Ir(s) 3.83 -1.38 0.10; Ir(s) 3.74 1.38 0.15"}, "notes_on_the_results": {"doubts": ["It has a ring that lies on the slab, and holds its Ir by only one carbon, so it's well on the way to splitting."]}, "run_times": ["a search for a fragment's poses with the learned potential PET-MAD (158 atoms): 1,733 s on 16 vCPUs (Intel Xeon).", "relaxations with a learned potential, and not DFT (158 atoms): 39 s on one shared H100.", "rev-vdW-DF2 relaxation of a slab, 4 runs (125 to 158 atoms): 186 to 1,028 s each on 16 vCPUs (AMD EPYC, Intel Xeon).", "a run of the DFT code that needed more memory, 2 runs (125 to 158 atoms): 356 to 365 s each on 16 vCPUs (Intel Xeon).", "rev-vdW-DF2 single point on a slab, with a search for lower electronic states, 2 runs (125 to 158 atoms): 648 to 1,316 s each on 32 vCPUs (AMD EPYC, Intel Xeon).", "r²SCAN+rVV10 single point on a slab, with a search for lower electronic states, 2 runs (125 to 158 atoms): 497 to 524 s each on 16 vCPUs (AMD EPYC).", "optB88-vdW single point on a slab, with a search for lower electronic states, 2 runs (125 to 158 atoms): 178 to 231 s each on 16 vCPUs (AMD EPYC).", "RPBE single point on a slab, with a search for lower electronic states, 2 runs (125 to 158 atoms): 165 to 590 s each on 16 vCPUs (AMD EPYC, Intel Xeon).", "rev-vdW-DF2 single point on a slab, with a search for lower electronic states (125 atoms): 92 s on 16 vCPUs (AMD EPYC).", "rev-vdW-DF2 force constants of an adsorbate by finite differences in the DFT code, 6 runs (158 atoms): 1,417 to 3,868 s each on 16 vCPUs (AMD EPYC, Intel Xeon)."]}